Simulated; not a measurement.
{"formula": "Hf", "space_group": "P6_3/mmc", "property": "relaxed structure and ground state", "method": {"name": "LDA", "program": "dft", "in_general": "The crystal is relaxed with density functional theory in a plane-wave PAW code, using LDA, the local density approximation, with spin. DFT starts from a learned potential's guess (PET-MAD or PET-OMat) where that lies near the starting structure, and from the starting structure too where the guess goes far. A few collinear magnetic orders are tried wherever a moment survives, and the relaxation keeps the starting symmetry unless such an order lowers it. All this is at 0 K, for perfectly ordered crystals, without zero-point energy, spin–orbit coupling, a Hubbard U or long-range dispersion forces."}, "structure": {"cell": {"a": 3.119, "c": 4.944}, "sites": [["Hf", "2c", "1/3", "2/3", 0.25]], "relaxed_in": "LDA", "starting_structure": "a measured one from the Crystallography Open Database", "before_relaxation": {"space_group": "P6_3/mmc", "cell": {"a": 3.196, "c": 5.051}, "sites": [["Hf", "2c", "1/3", "2/3", 0.25]]}}, "values": {"volume_Å3_per_atom": 20.82, "density_g_per_cm3": 14.23, "formation_energy_eV_per_atom": 0.0, "band_gap_eV": 0.0, "magnetic_order": "none"}, "measured": ["Measured at an unlisted temperature: a = 3.196 Å and c = 5.051 Å (Russell, Journal of Applied Physics 24, 232, 1953; COD 1539076). The relaxed volume is 6.8% smaller."], "notes_on_the_results": {"notes": ["Relaxed Hf: space group P6_3/mmc, 2 atoms in the primitive cell, 20.82 Å³ per atom, 14.23 g/cm³", "Neighbours: Hf has 12 Hf (6 at 3.06 and 6 at 3.12 Å) [anticuboctahedron].", "Formation energy: 0.000 eV per atom, from hcp Hf (space group P6_3/mmc).", "Magnetism: no moments. No lower state came from starting with parallel spins.", "Band gap (LDA): none, so it is a metal. The density of states at the Fermi level, averaged over about 0.1 eV, is 0.74 per eV per atom."]}, "run_times": {"this_calculation": ["LDA single point, 3 runs (2 atoms): from 1 s (245 k-points, spin-polarised) to 6 s (1,764 k-points, spin-polarised, light settings) on 4 vCPUs (AMD EPYC), summing to 8 s.", "LDA relaxation, 2 runs (2 atoms): 10 s (2,560 k-points, 5 steps) and 12 s (6,174 k-points, 4 steps) on 4 vCPUs (AMD EPYC).", "LDA single point with band energies (2 atoms, 1,352 k-points, bands at 356 k-points): 4 s on 4 vCPUs (AMD EPYC).", "Together these used 2.3 vCPU-minutes."]}}